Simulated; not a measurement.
{"defect": "interstitial Si", "place": "1.6 Å into the Si from interface 1, Si(001) under Si₄O₅N₂", "stack": "Si₄O₅N₂ on Si(001)", "series": ["interstitial Si in a stack of Si₄O₅N₂ on Si(001), by its depth at interface 1, Si(001) under Si₄O₅N₂"], "model": "The clean cell has 236 atoms and is 11.5 × 11.5 Å in the plane. It repeats 18 Å of Si and 11 Å of amorphous Si₄O₅N₂, with no vacuum. In the plane the Si has r²SCAN's lattice constant (a = 5.444 Å). The film is one small, fully bonded network of about 2.4 g/cm³, which stands in for the glass. The channel's atoms with one, two and three bonds to O or N number 4, 4 and 1 at interface 1, and 4, 5 and 3 at interface 2. The cell is one of 48 networks that were annealed by switching bonds under a model of springs, with six H atoms on chosen sorts of site. The learned potential PET-MAD relaxed the lowest, and r²SCAN chose among eight for a low energy, a clean gap, a small field in the channel and a usual density. The cell was aged until 47 anneals and pushes with PET-MAD proposed nothing that r²SCAN put 0.01 eV lower. r²SCAN then relaxed its atoms and its period. A real interface has many local structures, and this is only one.", "method": "Plane-wave PAW DFT in our DFT code, with waves that fade out about a cutoff of 510 eV and end at 561, the one k-point (¼, ¼, ¼) and 0.01 eV of Gaussian smearing. The meta-GGA r²SCAN and the screened hybrid HSE06 each relaxed all the atoms, at a fixed lattice. The learned potential PET-MAD, which knows no charge, relaxed 80 starts near this site and proposed 32 forms. Rough neutral single points, and then the relaxed states' orbitals, suggested which charges could be stable with the Fermi level between about -1.6 and 2.7 eV on HSE06's scale below. No charge past ±4 was tried, nor past ±2 in a cell that differs from the clean one only by an O atom or an added H. r²SCAN relaxed the likeliest forms, and some that were built by rule, with the charge +4, +3, +2, +1, 0, −1 or −2. In each charge that it held, it also relaxed any new form among the lowest two that another learned potential found from those forms and 32 or more distortions. That search had two rounds, whose starts and forms are counted together, repeats included. The second had more and other distortions, and handed up to twice as many forms to r²SCAN. HSE06 relaxed the lowest of them and further starts, with the charge +2, +1, 0, −1 or −2. Each charge's lowest state was then solved again, in every functional, with a free spin and a search for lower electronic states. A charge counts only if it stays at the defect. Its periodic images are removed by this study's own solution of Komsa and Pasquarello's model, with a Gaussian charge and a fitted dipole between layers of calculated permittivity, lined up at the far atoms. As a check, HSE06 relaxed each state again in a cell of twice the area, without that search. A layer's band edges are calculated apart, in the same functional on a k-mesh, and lined up by the potential at its inner atoms. They are the bulk material's, and lack a thin layer's confinement, though a monolayer's are those of the lone sheet. A crystal's have r²SCAN's shift from spin–orbit coupling, which nothing else has, and a glass's lie in the tails of its bands. No energy has vibrations or temperature.", "known_errors": "Against 10 measured levels of dangling bonds at Si and SiC under SiO₂, HSE06 was 0.58 eV off on average (28% of the gap). That failed our check, as it did no better between like cases than predicting no change. On Si its +1/0 levels were on average 0.31 eV too low (28%), and its 0/−1 levels 0.13 eV too high (12%). On SiC those of a C adatom over a second-layer C, which may not be the measured centre, were 2.01 eV too high (62%). Against 46 measured levels of main-group defects in bulk crystals, placed in the middle of such stacks' channels, HSE06 gave a value for 43, and was 0.13 eV off on average (7% of the gap). That missed our marks, but beat predicting no change between like cases. Against 24 measured levels of transition metals placed likewise, HSE06 was 0.18 eV off on average (13% of the gap). That passed our check. Against 9 measured levels in insulators, which are less surely assigned, HSE06 gave a value for 7, and was 0.54 eV off on average (8% of the insulator's calculated gap), mostly too low. That missed our marks, but beat predicting no change between like cases. Against 36 measured valence offsets at insulators, HSE06 was 0.73 eV off on average (36% of their size), mostly too low. That missed our marks, but beat predicting no change between like cases. HSE06's isotropic hyperfine couplings were a median of 22% from 9 measured ones. That missed our marks, but beat predicting no change between like cases. A 4×4 k-mesh moved r²SCAN's formation energies of seven defects by up to 0.03 eV (about 1%) in a stack on Si that is 12 Å wide, and a Si vacancy's by 0.18 eV (about 5%) in one of 11 Å. The search for forms had one round unless the method says two, and it can miss a lower one, above all in a glass. After one round, a harder search put some charge over 0.1 eV lower in r²SCAN in 18 of 70 random defects, by 0.55 eV on average (19% of those formation energies) and up to 1.3. After two, a third round did so in 8 of 50 others, by 0.47 eV on average (23% of those formation energies) and up to 1.0. A state with fewer than two unpaired electrons had our DFT code's light search for lower electronic states, and its standard one lowered none of 180 such states. In 139 defects, VASP's r²SCAN levels on the same structures differed by 0.02 eV on average (0.8% of the first layer's HSE06 gap).", "notes": ["In HSE06's charge 0 one of the stack's own H atoms has left its bond (Si112–H119), which makes another defect. Its energy and levels include that reaction.", "In HSE06's charge +1 and 0 the added atom has pushed one of the stack's own over 2 Å away. The place given is the added atom's, and the trap may lie several Å from it.", "In charge +2 it lies 0.4 Å into the Si from interface 1, Si(001) under Si₄O₅N₂.", "In charge −1 it lies 0.1 Å into the amorphous Si₄O₅N₂ from interface 1, Si(001) under Si₄O₅N₂.", "At a level outside the gap of Si, one of the two charges would in time give its carrier to those bands. It stays at the defect here, since this thin cell's gap is wider or its own atoms hold it."], "conventions": "Edges, levels and orbitals count from each functional's own valence edge of Si, where that layer comes nearest to the defect. A formation energy has the Fermi level there, and exchanges atoms with Si. A solid element has its r²SCAN structure, a dense k-mesh, and no spin unless it's Cr, Mn, Fe, Co or Ni. Atoms keep their numbers in the clean stack. The near atoms' places count from the defect's centre, with z across the layers. Each is at its periodic image nearest that, so a bond may cross the cell's edge. An IAO charge is an atom's charge in our DFT code's intrinsic atomic orbitals. A distortion includes any shift of whole layers against each other, which so small a cell can exaggerate.", "band_edges_eV": {"HSE06": {"Si": {"valence": 0.0, "conduction": 1.13}, "amorphous Si₄O₅N₂": {"valence": -2.5, "conduction": 3.5}}, "HISS": {"Si": {"valence": 0.0, "conduction": 1.41}, "amorphous Si₄O₅N₂": {"valence": -2.82, "conduction": 4.04}}, "TASK": {"Si": {"valence": 0.0, "conduction": 1.0}, "amorphous Si₄O₅N₂": {"valence": -2.38, "conduction": 4.24}}, "r²SCAN": {"Si": {"valence": 0.0, "conduction": 0.76}, "amorphous Si₄O₅N₂": {"valence": -2.1, "conduction": 2.93}}, "G₀W₀ from HSE06, in the bulk crystal, on HSE06's scale, with no like correction to the defect's levels": {"known_error": "G₀W₀'s edges aren't shown to be better than the hybrids'. It has no vertex terms or vibrations, its gap of Si is 1.41 eV, or 26% over the 1.12 measured at room temperature, and a start from r²SCAN made seven crystals' gaps 6 to 15% narrower.", "Si": {"valence": -0.55, "conduction": 0.86}}}, "lowest held charges as the Fermi level rises through the gap of Si": {"HSE06": ["0"], "HISS": ["0"], "TASK": ["0"], "r²SCAN": ["0"]}, "charge_transition_levels": [{"charges": "+2/+1", "eV": {"HSE06": 0.58, "HISS": 0.78, "TASK": 0.06, "r²SCAN": 0.22}, "against Si": {"in the gap": ["HSE06", "HISS", "TASK", "r²SCAN"]}, "in_HSE06": {"both_charges_can_be_the_lowest": false, "mass_weighted_distortion_angstrom_root_u": 15.3, "note": "The two charges differ in their bonds, so the distortion and any relaxation energy include that rebonding, which may have a barrier.", "from the edges of Si, eV": {"over_valence": 0.58, "under_conduction": 0.55}, "from the edges of amorphous Si₄O₅N₂, eV": {"over_valence": 3.07, "under_conduction": 2.93}, "at the fixed atoms of charge +2": {"vertical_level_eV": 0.81, "relaxation_energy_eV": 0.23}, "eV in a cell of twice the area": 0.54}}, {"charges": "+2/0", "eV": {"HSE06": -0.14, "HISS": -0.08, "TASK": -0.58, "r²SCAN": -0.39}, "against Si": {"under the valence edge": ["HSE06", "HISS", "TASK", "r²SCAN"]}, "in_HSE06": {"both_charges_can_be_the_lowest": true, "note": "The two charges differ in their bonds, so the distortion and any relaxation energy include that rebonding, which may have a barrier.", "from the edges of Si, eV": {"over_valence": -0.14, "under_conduction": 1.27}, "from the edges of amorphous Si₄O₅N₂, eV": {"over_valence": 2.35, "under_conduction": 3.65}, "eV in a cell of twice the area": -0.16}}, {"charges": "+1/0", "eV": {"HSE06": -0.86, "HISS": -0.94, "TASK": -1.22, "r²SCAN": -0.99}, "against Si": {"under the valence edge": ["HSE06", "HISS", "TASK", "r²SCAN"]}, "in_HSE06": {"both_charges_can_be_the_lowest": false, "mass_weighted_distortion_angstrom_root_u": 21.6, "note": "The two charges differ in their bonds, so the distortion and any relaxation energy include that rebonding, which may have a barrier.", "from the edges of Si, eV": {"over_valence": -0.86, "under_conduction": 1.99}, "from the edges of amorphous Si₄O₅N₂, eV": {"over_valence": 1.64, "under_conduction": 4.37}, "at the fixed atoms of charge +1": {"vertical_level_eV": 0.57, "relaxation_energy_eV": 1.43}, "eV in a cell of twice the area": -0.86}}, {"charges": "0/−1", "eV": {"HSE06": 2.07, "HISS": 2.44, "TASK": 1.84, "r²SCAN": 1.63}, "against Si": {"over the conduction edge": ["HSE06", "HISS", "TASK", "r²SCAN"]}, "in_HSE06": {"both_charges_can_be_the_lowest": true, "mass_weighted_distortion_angstrom_root_u": 18.4, "note": "The two charges differ in their bonds, so the distortion and any relaxation energy include that rebonding, which may have a barrier.", "from the edges of Si, eV": {"over_valence": 2.07, "under_conduction": -0.95}, "from the edges of amorphous Si₄O₅N₂, eV": {"over_valence": 4.57, "under_conduction": 1.43}, "at the fixed atoms of charge −1": {"vertical_level_eV": 1.01, "relaxation_energy_eV": 1.07}, "eV in a cell of twice the area": 1.98}}], "U = E(q+1) + E(q−1) − 2E(q), in eV, by q": {"+1": {"HSE06": -1.44, "HISS": -1.72, "TASK": -1.29, "r²SCAN": -1.2}, "0": {"HSE06": 2.94, "HISS": 3.38, "TASK": 3.07, "r²SCAN": 2.61}}, "charge_states": [{"charge": "+2", "formation_energy_eV": {"HSE06": 2.29, "HISS": 2.23, "r²SCAN": 2.78}, "in_HSE06": {"net_spin_moment_mu_B": 0, "atoms": [{"atom": "Si237", "bonds_angstrom": {"O224": 1.793, "N131": 1.906, "Si101": 2.434}, "bond_angles_degrees": [95.6, 97.3, 102.6], "iao_charge": 0.65}], "new_bonds_angstrom": {"Si101–Si237": 2.43, "N131–Si237": 1.91, "O224–Si237": 1.79}, "largest_move_of_a_host_atom_angstrom": {"within 5 Å": 0.22, "beyond": 0.22}, "included_correction_for_periodic_images_eV": 0.35, "near_atoms_angstrom": {"Si109": [0.15, -0.35, 0.69], "Si100": [-1.84, -1.02, -0.52], "Si110": [0.22, 2.13, 0.51], "Si105": [2.07, -0.81, -0.63], "O222": [0.42, -0.92, 2.2], "Si92": [-1.78, 0.8, -2.1], "H119": [0.15, -2.93, 0.67], "Si95": [2.13, 1.07, -2.05], "Si101": [-1.66, 2.82, -0.89], "Si83": [0.19, 1.01, -3.4], "Si102": [2.21, 2.9, -0.51], "O224": [-0.27, 3.17, 1.92], "O231": [-1.87, 0.92, 3.09], "Si93": [-1.76, -2.91, -1.93], "Si97": [2.11, -2.8, -1.95], "N136": [-3.78, 0.87, 1.07], "Si237": [-1.67, 4.03, 1.22], "N131": [-3.15, 3.14, 2.01]}}, "change of HSE06's formation energy in a cell of twice the area, eV": 0.03, "higher_forms_without_the_electronic_search": {"r²SCAN": [{"eV_higher": 0.23, "net_spin_moment_mu_B": 0, "new_bonds_angstrom": {"Si101–Si237": 2.38, "Si110–Si237": 2.23, "N131–Si237": 1.82, "O224–Si237": 1.6}, "broken_bonds_angstrom": {"Si110–O224": 3.12}}, {"eV_higher": 0.33, "net_spin_moment_mu_B": 0, "new_bonds_angstrom": {"Si91–Si110": 2.5, "Si94–Si110": 2.46, "Si101–Si237": 2.39, "Si102–Si237": 2.43, "Si109–Si237": 2.52, "O224–Si237": 1.64}, "broken_bonds_angstrom": {"Si101–Si110": 2.78, "Si102–Si110": 2.78, "Si109–Si110": 5.19, "Si110–O224": 2.95}}, {"eV_higher": 0.45, "net_spin_moment_mu_B": 0, "new_bonds_angstrom": {"Si82–Si110": 2.44, "Si83–Si110": 2.45, "Si101–Si237": 2.4, "Si102–Si237": 2.47, "Si109–Si237": 2.53, "O224–Si237": 1.63}, "broken_bonds_angstrom": {"Si109–Si110": 4.21, "Si110–O224": 3.95}}, {"eV_higher": 0.49, "net_spin_moment_mu_B": 0, "new_bonds_angstrom": {"Si109–H119": 1.7, "Si110–Si237": 2.46, "O222–Si237": 1.96}, "broken_bonds_angstrom": {"Si109–Si110": 3.6}}, {"eV_higher": 0.6, "net_spin_moment_mu_B": 0, "new_bonds_angstrom": {"Si100–Si237": 2.42, "Si109–H119": 1.7, "Si109–Si237": 2.26, "Si110–Si237": 2.43, "O231–Si237": 2.0}, "broken_bonds_angstrom": {"Si100–Si109": 3.21, "Si109–Si110": 3.88}}, {"eV_higher": 0.63, "net_spin_moment_mu_B": 0, "new_bonds_angstrom": {"Si95–Si110": 2.63, "Si101–Si237": 2.5, "Si102–Si237": 2.6, "Si110–Si237": 2.53, "O224–Si237": 1.63}, "broken_bonds_angstrom": {"Si110–O224": 2.97}}, {"eV_higher": 0.71, "net_spin_moment_mu_B": 0, "new_bonds_angstrom": {"Si101–Si237": 2.45, "Si102–Si237": 2.47, "Si109–Si237": 2.51, "O224–Si237": 1.81}, "broken_bonds_angstrom": {"Si102–Si110": 2.68, "Si109–Si110": 4.9}}, {"eV_higher": 0.94, "net_spin_moment_mu_B": 0, "new_bonds_angstrom": {"Si101–Si237": 2.44, "N131–Si237": 1.87, "Si169–Si237": 2.35, "O224–Si237": 1.67}, "broken_bonds_angstrom": {"Si169–O224": 2.61}}]}}, {"charge": "+1", "formation_energy_eV": {"HSE06": 2.87, "HISS": 3.0, "r²SCAN": 2.99}, "in_HSE06": {"net_spin_moment_mu_B": 1, "atoms": [{"atom": "Si237", "bonds_angstrom": {"O224": 1.644, "Si101": 2.355, "Si102": 2.452, "Si109": 2.474}, "bond_angles_degrees": [103.7, 105.6, 107.2, 108.8, 109.9, 121.1], "iao_charge": 0.55}, {"atom": "Si110", "bonds_angstrom": {"Si94": 2.402, "Si102": 2.482, "Si104": 2.601, "Si112": 2.624}, "bond_angles_degrees": [54.5, 59.7, 63.7, 106.9, 108.2, 157.7], "iao_charge": 0.08, "iao_charge_in_the_clean_stack": 0.55}, {"atom": "Si101", "bonds_angstrom": {"Si92": 2.317, "Si116": 2.327, "Si91": 2.353, "Si237": 2.355}, "bond_angles_degrees": [98.8, 99.0, 105.5, 111.4, 117.1, 121.9], "iao_charge": -0.11, "iao_charge_in_the_clean_stack": -0.12}, {"atom": "Si109", "bonds_angstrom": {"O222": 1.639, "Si105": 2.379, "Si100": 2.433, "Si237": 2.474}, "bond_angles_degrees": [101.2, 104.0, 107.4, 108.3, 113.9, 120.3], "iao_charge": 0.58, "iao_charge_in_the_clean_stack": 0.55}, {"atom": "O224", "bonds_angstrom": {"Si169": 1.621, "Si237": 1.644}, "bond_angles_degrees": [154.3], "iao_charge": -0.9, "iao_charge_in_the_clean_stack": -0.91}], "new_bonds_angstrom": {"Si94–Si110": 2.4, "Si101–Si237": 2.36, "Si102–Si237": 2.45, "Si104–Si110": 2.6, "Si109–Si237": 2.47, "Si110–Si112": 2.62, "O224–Si237": 1.64}, "broken_bonds_angstrom": {"Si101–Si110": 3.28, "Si109–Si110": 5.19, "Si110–O224": 2.78}, "largest_move_of_a_host_atom_angstrom": {"within 5 Å": 2.66, "beyond": 0.12}, "hirshfeld_spins": {"Si110": 0.39, "Si82": 0.06, "Si94": 0.06}, "hyperfine_couplings_MHz": [{"atom": "Si110", "isotope": "Si-29", "isotropic": -18.4, "principal_values": [-141.7, 41.7, 44.8]}, {"atom": "Si82", "isotope": "Si-29", "isotropic": -66.4, "principal_values": [-80.3, -60.3, -58.6]}, {"atom": "Si91", "isotope": "Si-29", "isotropic": -54.6, "principal_values": [-55.3, -54.8, -53.6]}, {"atom": "Si94", "isotope": "Si-29", "isotropic": 11.4, "principal_values": [3.6, 14.7, 15.8]}], "localised_orbitals": [{"eV": 0.57, "spin": "down", "filling": 0.0, "share_on_the_near_atoms": 0.45, "largest_shares": {"Si110": 0.29, "Si94": 0.06, "Si82": 0.06, "Si102": 0.05}}], "included_correction_for_periodic_images_eV": 0.05, "near_atoms_angstrom": {"Si109": [0.15, -0.31, 0.7], "Si100": [-1.83, -0.98, -0.54], "Si237": [0.11, 2.16, 0.61], "Si105": [2.07, -0.79, -0.63], "O222": [0.43, -0.91, 2.2], "H119": [0.15, -2.8, 0.63], "Si92": [-1.77, 0.85, -2.11], "Si95": [2.12, 1.07, -2.08], "Si101": [-1.66, 2.77, -0.82], "Si83": [0.18, 1.0, -3.42], "Si102": [2.23, 2.82, -0.44], "O224": [-0.15, 3.06, 1.96], "O231": [-1.95, 0.86, 3.13], "Si93": [-1.75, -2.87, -1.95], "Si97": [2.11, -2.77, -1.98], "N136": [-3.79, 0.82, 1.07], "Si112": [0.17, -4.3, 0.68], "Si116": [-3.6, 2.47, 0.43], "Si110": [0.78, 4.79, 0.0], "Si169": [0.28, 3.73, 3.37], "Si104": [2.2, -4.65, -0.53], "Si91": [-1.69, 4.83, -1.96], "Si94": [2.13, 4.88, -1.99]}}, "change of HSE06's formation energy in a cell of twice the area, eV": 0.0, "higher_forms_without_the_electronic_search": {"HSE06": [{"eV_higher": 0.05, "net_spin_moment_mu_B": 1, "new_bonds_angstrom": {"Si100–Si237": 2.31, "Si109–H119": 1.7, "Si109–Si237": 2.2, "Si110–Si237": 2.37}, "broken_bonds_angstrom": {"Si100–Si109": 3.33, "Si109–Si110": 3.88}}, {"eV_higher": 0.09, "net_spin_moment_mu_B": 1, "new_bonds_angstrom": {"Si101–Si237": 2.39, "N131–Si237": 1.93, "O224–Si237": 1.81}}], "r²SCAN": [{"eV_higher": 0.03, "net_spin_moment_mu_B": 1, "new_bonds_angstrom": {"Si109–H119": 1.84, "Si110–Si237": 2.38, "O222–Si237": 2.04}, "broken_bonds_angstrom": {"Si109–Si110": 3.49}}, {"eV_higher": 0.19, "net_spin_moment_mu_B": 1, "new_bonds_angstrom": {"Si101–Si237": 2.37, "N131–Si237": 1.93, "O224–Si237": 1.81}}, {"eV_higher": 0.52, "net_spin_moment_mu_B": 1, "new_bonds_angstrom": {"Si101–Si237": 2.55, "N131–Si237": 1.91, "Si169–Si237": 2.32, "O224–Si237": 1.68}, "broken_bonds_angstrom": {"Si169–O224": 2.52}}]}}, {"charge": "0", "formation_energy_eV": {"HSE06": 2.01, "HISS": 2.06, "r²SCAN": 2.01}, "in_HSE06": {"net_spin_moment_mu_B": 0, "atoms": [{"atom": "Si237", "bonds_angstrom": {"Si109": 2.236, "Si105": 2.335, "Si100": 2.376, "Si110": 2.426}, "bond_angles_degrees": [83.8, 93.3, 107.8, 116.3, 120.8, 133.6], "iao_charge": -0.14}, {"atom": "Si100", "bonds_angstrom": {"Si93": 2.318, "Si92": 2.346, "Si237": 2.376, "Si115": 2.432}, "bond_angles_degrees": [84.5, 108.4, 111.9, 113.5, 114.7, 120.6], "iao_charge": -0.07, "iao_charge_in_the_clean_stack": -0.09}, {"atom": "Si109", "bonds_angstrom": {"H119": 1.486, "O222": 1.649, "Si237": 2.236, "Si112": 2.423}, "bond_angles_degrees": [101.0, 105.2, 105.3, 108.0, 109.0, 127.5], "iao_charge": 0.66, "iao_charge_in_the_clean_stack": 0.55}, {"atom": "Si105", "bonds_angstrom": {"Si95": 2.326, "Si237": 2.335, "Si97": 2.359, "Si114": 2.362}, "bond_angles_degrees": [90.9, 94.9, 114.3, 115.7, 117.2, 118.0], "iao_charge": -0.03, "iao_charge_in_the_clean_stack": -0.09}, {"atom": "Si110", "bonds_angstrom": {"O224": 1.641, "Si101": 2.331, "Si102": 2.368, "Si237": 2.426}, "bond_angles_degrees": [95.0, 101.9, 105.6, 112.0, 114.9, 126.8], "iao_charge": 0.6, "iao_charge_in_the_clean_stack": 0.55}, {"atom": "Si112", "bonds_angstrom": {"Si103": 2.341, "Si104": 2.368, "Si118": 2.398, "Si109": 2.423}, "bond_angles_degrees": [90.1, 105.1, 109.9, 113.4, 114.2, 122.0], "iao_charge": -0.15, "iao_charge_in_the_clean_stack": -0.01}, {"atom": "H119", "bonds_angstrom": {"Si109": 1.486}, "iao_charge": -0.15, "iao_charge_in_the_clean_stack": -0.1}], "new_bonds_angstrom": {"Si100–Si237": 2.38, "Si105–Si237": 2.33, "Si109–Si112": 2.42, "Si109–H119": 1.49, "Si109–Si237": 2.24, "Si110–Si237": 2.43}, "broken_bonds_angstrom": {"Si100–Si109": 3.08, "Si105–Si109": 3.33, "Si109–Si110": 4.29, "Si112–H119": 3.16}, "largest_move_of_a_host_atom_angstrom": {"within 5 Å": 2.44, "beyond": 0.68}, "included_correction_for_periodic_images_eV": 0.0, "near_atoms_angstrom": {"Si237": [0.0, 0.0, 0.0], "Si109": [-0.18, -1.78, 1.34], "Si105": [2.07, -0.67, -0.84], "Si100": [-2.02, -0.83, -0.94], "Si110": [0.09, 2.39, 0.4], "H119": [-1.54, -1.7, 1.92], "O222": [0.93, -1.41, 2.5], "Si92": [-1.88, 1.05, -2.33], "Si95": [2.17, 1.22, -2.19], "Si101": [-1.76, 2.89, -0.92], "Si83": [0.18, 1.1, -3.48], "O224": [-0.16, 3.16, 1.83], "Si102": [2.18, 2.96, -0.56], "O231": [-1.96, 0.78, 3.11], "Si93": [-1.8, -2.84, -2.08], "Si97": [2.09, -2.71, -2.02], "N136": [-3.8, 0.82, 1.02], "Si114": [4.0, -0.12, 0.41], "Si115": [-4.1, -0.71, 0.31], "Si112": [0.12, -4.11, 0.74], "Si104": [2.09, -4.52, -0.52], "Si103": [-1.77, -4.66, -0.54], "Si118": [0.3, -4.69, 3.06]}}, "change of HSE06's formation energy in a cell of twice the area, eV": 0.0, "higher_forms_without_the_electronic_search": {"r²SCAN": [{"eV_higher": 0.6, "net_spin_moment_mu_B": 0, "new_bonds_angstrom": {"Si102–Si237": 2.57, "Si109–Si237": 2.4, "Si110–Si237": 2.21}, "broken_bonds_angstrom": {"Si109–Si110": 3.24}}, {"eV_higher": 1.13, "net_spin_moment_mu_B": 0, "new_bonds_angstrom": {"Si94–Si110": 2.31, "Si101–Si237": 2.35, "Si102–Si237": 2.44, "Si104–Si110": 2.5, "Si109–Si237": 2.47, "O224–Si237": 1.65}, "broken_bonds_angstrom": {"Si101–Si110": 3.43, "Si109–Si110": 5.19, "Si110–O224": 2.87}}, {"eV_higher": 1.2, "net_spin_moment_mu_B": 0, "new_bonds_angstrom": {"Si101–Si237": 2.56, "Si110–Si237": 2.25, "O224–Si237": 1.64}, "broken_bonds_angstrom": {"Si110–O224": 3.1}}, {"eV_higher": 1.44, "net_spin_moment_mu_B": 0, "new_bonds_angstrom": {"Si102–Si237": 2.48, "Si110–Si237": 2.3, "Si111–Si237": 2.41, "O224–Si237": 1.7}, "broken_bonds_angstrom": {"Si110–O224": 2.84}}, {"eV_higher": 1.47, "net_spin_moment_mu_B": 0, "new_bonds_angstrom": {"Si100–Si237": 2.31, "Si109–H119": 1.75, "Si109–Si237": 2.18, "Si110–Si237": 2.33}, "broken_bonds_angstrom": {"Si100–Si109": 3.21, "Si109–Si110": 3.74}}, {"eV_higher": 1.57, "net_spin_moment_mu_B": 0, "new_bonds_angstrom": {"Si95–Si110": 2.57, "Si101–Si237": 2.48, "Si102–Si237": 2.56, "Si110–Si237": 2.48, "O224–Si237": 1.64}, "broken_bonds_angstrom": {"Si110–O224": 3.08}}, {"eV_higher": 1.63, "net_spin_moment_mu_B": 0, "new_bonds_angstrom": {"Si101–Si237": 2.48, "Si109–Si237": 2.27, "Si110–Si237": 2.18}, "broken_bonds_angstrom": {"Si109–Si110": 3.81}}, {"eV_higher": 1.77, "net_spin_moment_mu_B": 0, "new_bonds_angstrom": {"Si101–Si237": 2.64, "N131–Si237": 2.0, "Si169–Si237": 2.3, "O224–Si237": 1.71}, "broken_bonds_angstrom": {"Si169–O224": 2.47}}]}}, {"charge": "−1", "formation_energy_eV": {"HSE06": 4.08, "HISS": 4.5, "r²SCAN": 3.64}, "in_HSE06": {"net_spin_moment_mu_B": 1, "atoms": [{"atom": "Si237", "bonds_angstrom": {"Si110": 2.262, "Si109": 2.312}, "bond_angles_degrees": [94.4], "iao_charge": -0.28}, {"atom": "Si109", "bonds_angstrom": {"O222": 1.656, "Si237": 2.312, "Si105": 2.337, "Si100": 2.444}, "bond_angles_degrees": [89.2, 93.6, 108.6, 111.7, 112.4, 139.0], "iao_charge": 0.52, "iao_charge_in_the_clean_stack": 0.55}, {"atom": "Si110", "bonds_angstrom": {"O224": 1.667, "Si237": 2.262, "Si101": 2.321, "Si102": 2.365}, "bond_angles_degrees": [77.4, 101.9, 109.3, 111.2, 121.6, 136.2], "iao_charge": 0.51, "iao_charge_in_the_clean_stack": 0.55}], "new_bonds_angstrom": {"Si109–Si237": 2.31, "Si110–Si237": 2.26}, "broken_bonds_angstrom": {"Si109–Si110": 3.36}, "largest_move_of_a_host_atom_angstrom": {"within 5 Å": 0.77, "beyond": 0.22}, "hirshfeld_spins": {"Si237": 0.34, "Si102": 0.07, "Si110": 0.07, "Si94": 0.06}, "hyperfine_couplings_MHz": [{"atom": "Si94", "isotope": "Si-29", "isotropic": -117.9, "principal_values": [-132.5, -111.6, -109.7]}, {"atom": "Si237", "isotope": "Si-29", "isotropic": 3.4, "principal_values": [-96.7, 51.8, 55.0]}, {"atom": "Si102", "isotope": "Si-29", "isotropic": -68.2, "principal_values": [-74.5, -69.3, -60.9]}, {"atom": "Si109", "isotope": "Si-29", "isotropic": -18.5, "principal_values": [-20.1, -18.9, -16.6]}], "localised_orbitals": [{"eV": -0.02, "spin": "up", "filling": 1.0, "share_on_the_near_atoms": 0.56, "largest_shares": {"Si237": 0.2, "Si109": 0.11, "Si105": 0.06, "Si110": 0.06}}, {"eV": 0.07, "spin": "down", "filling": 1.0, "share_on_the_near_atoms": 0.58, "largest_shares": {"Si237": 0.24, "Si109": 0.1, "Si110": 0.07, "Si105": 0.05}}, {"eV": 1.11, "spin": "up", "filling": 1.0, "share_on_the_near_atoms": 0.64, "largest_shares": {"Si237": 0.3, "Si102": 0.08, "Si94": 0.06, "Si110": 0.06}}], "included_correction_for_periodic_images_eV": 0.07, "near_atoms_angstrom": {"Si109": [0.28, -0.56, 0.74], "Si100": [-1.77, -1.01, -0.51], "Si105": [2.1, -0.92, -0.68], "Si237": [1.4, 1.24, 1.67], "O222": [0.37, -1.46, 2.12], "Si92": [-1.73, 0.83, -2.07], "Si110": [0.11, 2.79, 0.64], "H119": [0.13, -3.02, 0.51], "Si95": [2.12, 1.04, -2.0], "Si101": [-1.7, 2.77, -0.81], "Si83": [0.22, 0.97, -3.39], "Si102": [2.15, 2.94, -0.55], "O231": [-2.06, 0.78, 3.06], "Si93": [-1.72, -2.92, -1.91], "N136": [-3.86, 0.82, 1.02], "Si97": [2.17, -2.87, -1.99], "O224": [-0.34, 3.95, 1.74]}}, "change of HSE06's formation energy in a cell of twice the area, eV": -0.1, "higher_forms_without_the_electronic_search": {"r²SCAN": [{"eV_higher": 0.39, "net_spin_moment_mu_B": 1, "new_bonds_angstrom": {"Si100–Si237": 2.33, "Si109–H119": 1.5, "Si109–Si237": 2.24, "Si110–Si112": 2.46}, "broken_bonds_angstrom": {"Si100–Si109": 3.01, "Si109–Si110": 5.02, "Si112–H119": 2.74}}, {"eV_higher": 0.63, "net_spin_moment_mu_B": 1, "new_bonds_angstrom": {"Si94–Si110": 2.3, "Si101–Si237": 2.36, "Si102–Si237": 2.37, "Si104–Si110": 2.56, "Si109–Si237": 2.43, "O224–Si237": 1.65}, "broken_bonds_angstrom": {"Si94–Si102": 3.11, "Si101–Si110": 3.43, "Si109–Si110": 5.2, "Si110–O224": 2.98}}, {"eV_higher": 0.69, "net_spin_moment_mu_B": 1, "new_bonds_angstrom": {"Si109–Si237": 2.35, "Si110–Si237": 2.36, "O222–Si237": 1.7}, "broken_bonds_angstrom": {"Si109–Si110": 2.89, "Si109–O222": 2.76}}, {"eV_higher": 0.77, "net_spin_moment_mu_B": 1, "new_bonds_angstrom": {"Si100–Si237": 2.3, "Si109–H119": 1.51, "Si109–Si237": 2.2, "Si110–Si237": 2.3}, "broken_bonds_angstrom": {"Si100–Si109": 3.15, "Si109–Si110": 3.92, "Si112–H119": 2.33}}]}}], "charges_tried_and_not_held": {"HSE06": {"−2": "an electron lay in the stack's own empty states, wholly or in part"}, "r²SCAN": {"+4": "a hole lay in the stack's own filled states, wholly or in part", "+3": "a hole lay in the stack's own filled states, wholly or in part", "−2": "an electron lay in the stack's own empty states, wholly or in part"}}, "agreement_of_the_functionals": {"formation_energies_of_one_sign": "4 of 4"}, "run_times": ["r²SCAN relaxation in our DFT code, 45 runs (236 to 237 atoms): 60 to 1,219 s each on 16 vCPUs (AMD EPYC, AMD EPYC 9755, Intel Xeon, Intel Xeon 6975P-C).", "search of the defect's forms with the learned potential PET-MAD, 2 runs (237 atoms): 379 to 422 s each on 16 vCPUs (AMD EPYC).", "r²SCAN single point with a search for lower states in our DFT code, 6 runs (236 to 237 atoms): 93 to 307 s each on 16 vCPUs (AMD EPYC, Intel Xeon).", "r²SCAN rough single points on the proposed forms in our DFT code, 5 runs (237 atoms): 71 to 162 s each on 16 vCPUs (AMD EPYC, Intel Xeon).", "relaxations with a learned potential, and not DFT, 10 runs (237 atoms): 4 to 15 s each on one shared H100.", "r²SCAN relaxation in our DFT code, 10 runs (236 to 237 atoms): 9 to 23 s each on one H100.", "r²SCAN single point with a search for lower states in our DFT code, 3 runs (237 atoms): 13 to 27 s each on one H100.", "HSE06 relaxation in our DFT code (236 atoms): 245 s on 16 vCPUs (AMD EPYC).", "HSE06 single point with a search for lower states in our DFT code (236 atoms): 29 s on one H200.", "HSE06 relaxation in our DFT code, 11 runs (237 to 473 atoms): 14 to 71 s each on one H100.", "HSE06 single point with a search for lower states in our DFT code, 8 runs (237 atoms): 30 to 40 s each on one H100.", "HISS single point with a search for lower states in our DFT code, 4 runs (237 atoms): 44 to 77 s each on one H100.", "HISS single point with a search for lower states in our DFT code (236 atoms): 48 s on one H200.", "TASK single point with a search for lower states in our DFT code, 4 runs (237 atoms): 11 to 15 s each on one H100.", "TASK single point with a search for lower states in our DFT code (236 atoms): 90 s on 16 vCPUs (AMD EPYC).", "HSE06 relaxation in our DFT code (472 atoms): 36 s on one H200."]}